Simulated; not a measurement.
{"formula": "Na2MnSi2O6", "space_group": "Pnnm", "property": "magnetic ground state among collinear orders", "method": {"name": "r²SCAN+U (U = 1.7 eV on Mn)", "program": "dft", "known_error": "On oxides and halides with a U in our tests, it told rightly whether a magnet has a net moment or is an antiferromagnet in 158 of 184, missed measured ordered moments by 0.3 μB on average, and gave an order to 10 of 11 that really have none. Its competing phases and elements may have used any of our builds. Put on one zero, their energies agreed within 0.13 meV per atom in nine of ten, but about one magnetic run in fifty ended in another state."}, "notes": ["The moments are spins alone, and a site's is that within a sphere whose radius is about 0.4 of its atom's shortest bond.", "A label such as Mn1 counts that element's sites, in the structure's order.", "In our tests on oxides of divalent Mn or Ni, the gap in r²SCAN with a U was mostly too narrow, by up to 1.8 eV."], "caution": "Some of these results are doubtful; see the notes after them.", "structure": {"cell": {"a": 7.364, "b": 10.315, "c": 10.298}, "sites": [["Na", "2a", 0, 0, 0], ["Na", "2c", 0, 0.5, 0], ["Na", "8h", 0.0217, 0.2376, 0.2647], ["Mn", "2b", 0, 0, 0.5], ["Mn", "4g", 0.2336, 0.7356, 0], ["Si", "4g", 0.2471, 0.218, 0], ["Si", "8h", 0.2197, 0.5044, 0.2722], ["O", "4f", 0, 0.5, 0.2562], ["O", "4g", 0.0577, 0.2949, 0], ["O", "4g", 0.4423, 0.2872, 0], ["O", "8h", 0.2047, 0.0578, 0.3641], ["O", "8h", 0.2131, 0.8692, 0.1663], ["O", "8h", 0.232, 0.1214, 0.126]], "relaxed_in": "r²SCAN+U (U = 1.7 eV on Mn)", "starting_structure": "a calculated one from the Materials Project"}, "values": {"magnetic_order": "antiferromagnetic", "kind_of_order_is_decided_in_this_method": true, "net_moment_μB_per_formula_unit": 0.0, "site_moments_μB": {"Mn1": [4.25, -4.25], "Mn2": [4.28, -4.28]}, "list_of_orders": [{"order": "spins opposed in all of the Mn1–Mn2 pairs at 3.12 Å, none at 5.92 Å, half at 6.08 Å and none of the Mn2–Mn2 pairs at 6.45 Å", "energy_meV_per_magnetic_atom": -6.0}, {"order": "spins opposed in all of the Mn1–Mn2 pairs at 3.12 Å, none at 5.92 Å, half at 6.08 Å and all of the Mn2–Mn2 pairs at 6.45 Å", "energy_meV_per_magnetic_atom": -6.0}, {"order": "the ground state's order (spins opposed in all of the Mn1–Mn2 pairs at 3.12 Å, all at 5.92 Å, none at 6.08 Å and none of the Mn2–Mn2 pairs at 6.45 Å)", "energy_meV_per_magnetic_atom": -6.0}, {"order": "parallel spins", "energy_meV_per_magnetic_atom": 0}]}, "ground_state": {"method": "r²SCAN+U", "program": "dft", "energy_above_hull_meV_per_atom": 14}, "notes_on_the_results": {"notes": ["By their coarse meshes of k-points, the list's energies can be several meV off.", "Spins are opposed in all of the Mn1–Mn2 pairs at 3.12 Å.", "This is the lowest state found from 22 collinear starts. The list's distances and energies, per Mn, are from rougher runs with fewer k-points, on the structure relaxed from parallel spins. With the full k-points, and relaxed only where that promised a gain, this state lies 5.9 meV per Mn below parallel spins. Relaxing this order promised next to no gain, so its structure is the one to which the parallel start relaxed. The order that is lowest in the list has no final run to set against this one, so the pattern of the opposed spins is in doubt. The list leaves out further states, from −5.6 up."]}}